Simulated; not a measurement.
{"property": "migration barrier of a dopant or an impurity", "host": "Ni", "host_structure": "fcc", "guest": "Ta", "defect": "Ta on a site of Ni, paired with a vacancy of Ni", "definition": "The highest point of the lowest path that was found on which the guest can travel without end in at least one direction, counted from the defect's lowest form (a form is a relaxed local minimum). As for diffusion in equilibrium, the path needn't pass through that form, though a guest that starts there has to get out of it first. Only paths on which the vacancy stays within 3.5 Å of the guest's site count, so the path has any way that the vacancy needs round the guest as well as their exchange. It leaves out the energy to form the vacancy.", "method": "Plane-wave PAW DFT in our DFT code, on the host's r²SCAN lattice, with the supercell fixed and all atoms free. Forms were relaxed from many starts and joined by climbing-image elastic bands, in r²SCAN at 420 eV, in 108 sites with 2×2×2 k-points. In all it took 13 relaxations and 8 bands in r²SCAN. r²SCAN's barrier is from single points on the deciding structures, at 520 eV with 5×5×5 k-points. The moments were free, from one start in which none was reversed. There is no zero-point, thermal, spin–orbit or added dispersion term.", "known_errors": "r²SCAN missed 10 measured activation energies of solutes in Cu and Al by 0.23 eV on average (at worst 0.56 too low). No other host was checked. The search can miss a lower form or path. A second one, with other random starts and twice the effort, moved 3 of 97 barriers by over 0.1 eV. VASP, on the same structures, came within 0.02 eV of 18 r²SCAN barriers of closed-shell defects in hosts with a gap, on average, and 0.11 at worst.", "migration_barrier_eV": {"r2SCAN": 1.17}, "r2SCAN_barrier_is_for_travel": "in all three dimensions", "highest_hop_in_which_the_guest_moves": {"top_over_the_lowest_form_eV": {"r2SCAN": 0.81}, "top_over_its_own_lower_end_in_r2SCAN_as_relaxed_eV": 0.81}, "diffusion_by_thermal_vacancies": {"about": "The activation energy is the formation energy, less the binding (positive if they attract), plus the migration barrier, all in r²SCAN.", "r2SCAN_vacancy_formation_eV": 1.52, "r2SCAN_binding_of_the_lowest_pair_eV": 0.15, "r2SCAN_activation_energy_eV": 2.54}, "directions": {"about": "These are r²SCAN's as relaxed, and those by extent count from form A. Directions and planes are in the conventional cell, and stand for their equivalents, which together may span more dimensions than one path does. All but the lowest had a lighter search, and so are upper bounds.", "r2SCAN_barriers_by_extent_of_travel_eV": {"in all three dimensions": 1.15}}, "path": {"about": "Structures and energies here are r²SCAN's as relaxed, before the final single points, and energies count from form A. A letter stands for all of a form's copies by symmetry, and a hop may be taken either way. Up to five of the lowest forms are listed, with those on the path. Other atoms than those named may lie well off their sites.", "forms": {"A": {"r2SCAN_energy_eV": 0.0, "is": "Ta on a site of Ni, with a site of Ni empty 2.5 Å from its own. Nearest to the guest are 11 Ni at 2.45 to 2.61 Å."}, "B": {"r2SCAN_energy_eV": 0.17, "is": "Ta on a site of Ni, with a site of Ni empty 3.5 Å from its own. Nearest to the guest are 12 Ni at 2.50 to 2.51 Å."}}, "hops": [{"hop": 1, "between": ["A", "B"], "largest_moves": "Ni by 2.4 Å", "r2SCAN_energies_along_it_eV": [0.0, 0.26, 0.93, 1.15, 0.95, 0.39, 0.17], "is_the_highest": true}, {"hop": 2, "between": ["A", "A"], "largest_moves": "Ta by 2.1 Å", "r2SCAN_energies_along_it_eV": [0.0, 0.41, 0.81, 0.63, 0.27, 0.0]}], "a_sequence_of_hops_that_repeats": [1, 1, 2], "at_the_highest_saddle": "Nearest to the guest are 12 Ni at 2.46 to 2.63 Å."}, "r2SCAN_as_relaxed_by_sites_in_the_supercell_eV": {"108": 1.15}, "structures": {"about": "The cells are the host's r²SCAN ones. The atoms are those within 4.5 Å of the guest, in Å from it, as r²SCAN relaxed them. The saddle needn't lie beside the lowest form.", "space_group": "Fm-3m (225)", "conventional_cell_ang": [[3.478, 0.0, 0.0], [0.0, 3.478, 0.0], [0.0, 0.0, 3.478]], "supercell_ang": [[0.0, -10.433, 0.0], [-10.433, 0.0, 0.0], [0.0, 0.0, -10.433]], "lowest_form": ["Ta 0.00 0.00 0.00", "Ni -1.66 -0.11 -1.80", "Ni 0.11 1.66 -1.80", "Ni -1.66 -0.11 1.80", "Ni 0.11 1.66 1.80", "Ni -1.66 -1.87 0.00", "Ni 1.88 1.66 0.00", "Ni 0.11 -1.87 -1.75", "Ni 1.87 -0.11 -1.75", "Ni 1.87 -0.11 1.75", "Ni 0.11 -1.87 1.75", "Ni 1.85 -1.85 0.00", "Ni -3.31 -0.09 0.00", "Ni 0.09 3.31 0.00", "Ni 0.12 -0.12 -3.49", "Ni 0.12 -0.12 3.49", "Ni 3.60 -0.11 0.00", "Ni 0.11 -3.60 0.00", "Ni -1.62 3.34 -1.73", "Ni -3.34 1.62 -1.73", "Ni -3.34 1.62 1.73", "Ni -1.62 3.34 1.73", "Ni -1.63 1.63 -3.49", "Ni -1.63 1.63 3.49", "Ni -3.37 -1.86 -1.74", "Ni -3.37 -1.86 1.75", "Ni 1.86 3.37 -1.74", "Ni 1.86 3.37 1.75", "Ni -1.63 -1.87 -3.49", "Ni 1.87 1.63 -3.49", "Ni -1.63 -1.87 3.49", "Ni 1.87 1.63 3.49", "Ni -1.63 -3.60 -1.74", "Ni -1.63 -3.60 1.74", "Ni 3.60 1.63 -1.74", "Ni 3.60 1.63 1.74", "Ni 1.86 -1.86 -3.48", "Ni 1.86 -1.86 3.48", "Ni 1.85 -3.59 -1.73", "Ni 3.59 -1.85 -1.73", "Ni 3.59 -1.85 1.73", "Ni 1.85 -3.59 1.73"], "highest_saddle": ["Ta 0.00 0.00 0.00", "Ni 0.09 1.67 -1.80", "Ni 0.09 1.67 1.80", "Ni -1.74 -1.76 0.00", "Ni 1.86 1.67 0.00", "Ni -1.65 -0.12 -1.91", "Ni -1.65 -0.12 1.91", "Ni 0.09 -1.85 -1.76", "Ni 0.09 -1.85 1.76", "Ni 1.86 -0.10 -1.76", "Ni 1.86 -0.10 1.76", "Ni 1.83 -1.84 0.00", "Ni -2.49 0.83 0.00", "Ni 0.06 3.32 0.00", "Ni 0.12 -0.11 -3.51", "Ni 0.12 -0.11 3.51", "Ni 0.08 -3.56 0.00", "Ni 3.60 -0.10 0.00", "Ni -1.65 3.34 -1.74", "Ni -1.65 3.34 1.74", "Ni 1.84 3.38 -1.74", "Ni 1.84 3.38 1.74", "Ni -3.39 -1.82 -1.74", "Ni -3.39 -1.82 1.74", "Ni -1.64 1.66 -3.52", "Ni -1.64 1.66 3.52", "Ni -3.42 1.66 -1.88", "Ni -3.42 1.66 1.88", "Ni 1.85 1.65 -3.48", "Ni 1.85 1.65 3.48", "Ni -1.65 -3.57 -1.72", "Ni -1.65 -3.57 1.72", "Ni -1.65 -1.88 -3.51", "Ni -1.65 -1.88 3.51", "Ni 3.59 1.64 -1.73", "Ni 3.59 1.64 1.73", "Ni 1.84 -1.85 -3.47", "Ni 1.84 -1.85 3.47", "Ni 1.83 -3.58 -1.73", "Ni 1.83 -3.58 1.73", "Ni 3.58 -1.84 -1.73", "Ni 3.58 -1.84 1.73"]}, "warnings_in_any_run_including_those_set_aside": {"cutoff_below_recommended": "The cutoff of 420 eV is below the recommended 500 eV.", "lost_moment": "An atom or the cell lost its initial magnetic moment."}, "run_times": ["a stretch of the search, which is many r²SCAN relaxations and elastic bands, in our DFT code, 2 runs (107 atoms): 1,932 to 6,102 s each on 32 vCPUs (AMD EPYC).", "r²SCAN single point, at the higher cutoff and on the finer mesh, in our DFT code, 4 runs (107 atoms): 182 to 209 s each on 16 vCPUs (AMD EPYC).", "r²SCAN single point, at the higher cutoff and on the finer mesh, in our DFT code, 8 runs (107 atoms): 793 to 1,538 s each on 32 vCPUs (AMD EPYC, Intel Xeon).", "r²SCAN relaxation and single point of a cell without the pair, in our DFT code, 3 runs (107 to 108 atoms): 285 to 460 s each on 16 vCPUs (AMD EPYC).", "r²SCAN relaxation and single point of a cell without the pair, in our DFT code, 6 runs (107 to 108 atoms): 862 to 1,675 s each on 32 vCPUs (AMD EPYC, Intel Xeon)."]}